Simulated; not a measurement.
{"formula": "NaLi2TaSe4", "space_group": "P-42m", "property": "relaxed structure and formation energy", "method": {"name": "r²SCAN+rVV10", "program": "dft"}, "notes": ["A learned potential took the relaxation's first steps, and DFT finished it. No distortion of lower symmetry was looked for, except any that an order of spins or orbitals brings, so the crystal may be unstable against one.", "The values with spin–orbit coupling rest on a further run, with no atom moved. All the others leave it out.", "The hull is built from a list of measured and predicted phases of these elements, in the same method. Most of those were relaxed by a learned potential and then loosely by DFT, which in a few left the potential's cell as it was.", "In our tests the cohesive energies of 22 transition metals missed by 0.4 eV per atom on average, and a compound carries its elements' errors in proportion.", "The formation energy is relative to bcc Na, bcc Li, bcc Ta and trigonal Se.", "Our list of phases has no other structure of this formula, so none was compared.", "The gap in r²SCAN+rVV10 is typically 20 to 30% too narrow, by our tests."], "structure": {"cell": {"a": 6.218, "c": 7.001}, "sites": [["Na", "1a", 0, 0, 0], ["Li", "2f", 0.5, 0, 0.5], ["Ta", "1c", 0, 0, 0.5], ["Se", "4n", 0.2257, 0.2257, 0.307]], "relaxed_in": "r²SCAN+rVV10", "before_relaxation": {"source": "a calculated one from the Open Quantum Materials Database", "space_group": "P-42m", "cell": {"a": 6.203, "c": 6.985}, "sites": [["Na", "1a", 0, 0, 0], ["Li", "2f", 0.5, 0, 0.5], ["Ta", "1c", 0, 0, 0.5], ["Se", "4n", 0.2281, 0.2281, 0.3051]]}}, "values": {"formation_energy_eV_per_atom": -1.108, "energy_above_hull_meV_per_atom": 66, "cohesive_energy_eV_per_atom": 4.05, "band_gap_eV": 2.85, "gap_is_direct": false, "least_direct_gap_eV": 3.02, "density_g_per_cm3": 3.27, "volume_Å3_per_atom": 33.84, "magnetic_order": "none", "formation_energy_with_spin_orbit_eV_per_atom": -1.108, "band_gap_with_spin_orbit_eV": 2.82, "least_direct_gap_with_spin_orbit_eV": 2.99, "dimensions_of_bonding": 3, "is_polar": false, "nearest_neighbours_Å": {"Ta–Se": 2.4, "Li–Se": 2.59, "Na–Se": 2.93}, "neighbours": {"Na": "4 Se at 2.93 Å [NaSe₄, with angles of 85 and 123°]", "Li": "4 Se at 2.59 Å and 2 Ta at 3.11 Å [LiSe₄ tetrahedron, angles 98 to 117°]", "Ta": "4 Se at 2.40 Å and 4 Li at 3.11 Å [TaSe₄ tetrahedron]", "Se": "1 Ta at 2.40 Å, 2 Li at 2.59 Å and 1 Na at 2.93 Å"}, "shortest_distances_of_other_pairs_Å": {"Na–Ta": 3.5}, "lowest_mixture_of_other_formulas": [{"formula": "Li3TaSe4", "space_group": "C2/c", "share_of_atoms": 0.667, "formation_energy_eV_per_atom": -1.181, "structure_is_by_analogy": true}, {"formula": "Na3TaSe4", "space_group": "Fdd2", "share_of_atoms": 0.333, "formation_energy_eV_per_atom": -1.162, "structure_is_by_analogy": true}], "energy_above_that_mixture_meV_per_atom": 66}, "notes_on_the_results": {"notes": ["Through its 4 Se, Na shares edges with 2 Ta, and corners with 8 Li. Through its 4 Se, Li shares edges with 2 Ta, and corners with 4 Na and 4 Li (Li–Se–Li 116°). Through its 4 Se, Ta shares edges with 2 Na and 4 Li.", "The relaxed crystal is itself among the listed phases, one from OQMD.", "No moments survive from a start with parallel spins.", "The band gap is indirect, from R to Γ. The least direct gap lies at X."], "on_the_method": {"known_error": "On compounds with a large volume per atom in our tests, it missed measured formation enthalpies by 0.06 eV per atom and volumes by 1.7% on average. Its competing phases and elements may have used any of our builds. Put on one zero, their energies agreed within 0.13 meV per atom in nine of ten, but about one magnetic run in fifty ended in another state."}}, "run_times": {"relaxation_and_ground_state": ["The learned potential PET-MAD, first guess at the structure, which DFT may not use (8 atoms): 10 s on 4 vCPUs (AMD EPYC).", "r²SCAN+rVV10 single point, 3 runs (8 atoms): from 6 s (36 k-points, spin-polarised) to 11 s (36 k-points) on 4 vCPUs, summing to 26 s.", "r²SCAN+rVV10 relaxation (8 atoms, 36 k-points, 5 steps): 7 s on 4 vCPUs (AMD EPYC).", "r²SCAN+rVV10 single point with band energies, 2 runs (8 atoms, 36 k-points): 9 s (bands at 43 k-points) and 9 s (bands at 28 k-points) on 4 vCPUs (AMD EPYC).", "r²SCAN+rVV10+SOC single point with band energies (8 atoms, 36 k-points, bands at 8 k-points): 5 s on 16 vCPUs (AMD EPYC).", "Together these used 5.4 vCPU-minutes."]}}